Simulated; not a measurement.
{"formula": "Zr2VPt", "space_group": "P4/mmm", "property": "magnetic ordering temperature, exchange couplings and magnons", "method": {"name": "r²SCAN linear response, with a classical Monte Carlo", "program": "The DFT code and UppASD 6.0.2"}, "notes": ["The spins are turned slightly, with all the electrons free to relax, and the energy is mapped on E = −Σ J e·e over pairs of unit vectors, so a positive J favours parallel spins.", "The Curie–Weiss temperature is much rougher than an ordering temperature, and can have the wrong sign where couplings compete.", "A coupling's neighbours are the number of such pairs that an atom of its first site has, on average.", "The values leave out spin–orbit coupling.", "The remaining notes are on the crystal's structure and ground state.", "r²SCAN can give a metal moments that are too large, or that the real one lacks, and can choose the wrong order."], "caution": "Some of these results are doubtful; see the notes after them.", "values": {"neel_temperature_K": 77, "mean_field_temperature_K": 149, "curie_weiss_temperature_K": 141, "model_keeps_the_order": true, "magnon_bandwidth_meV": 81, "mean_spins_with_what_they_induce_μB": {"V": 1.71}, "chief_couplings": [{"pair": "V–V", "distance_Å": 3.38, "neighbours": 4, "spins": "parallel", "J_meV": 8.4}, {"pair": "V–V", "distance_Å": 4.78, "neighbours": 4, "spins": "parallel", "J_meV": 3.5}, {"pair": "V–V", "distance_Å": 6.5, "neighbours": 2, "spins": "opposed", "J_meV": -2.4}, {"pair": "V–V", "distance_Å": 6.76, "neighbours": 4, "spins": "parallel", "J_meV": -2.6}, {"pair": "V–V", "distance_Å": 8.07, "neighbours": 8, "spins": "opposed", "J_meV": 0.6}, {"pair": "V–V", "distance_Å": 9.38, "neighbours": 8, "spins": "opposed", "J_meV": 0.7}]}, "structure": {"cell": {"a": 3.378, "c": 6.499}, "sites": [["Zr", "2g", 0, 0, 0.2493], ["V", "1c", 0.5, 0.5, 0], ["Pt", "1d", 0.5, 0.5, 0.5]], "relaxed_in": "r²SCAN", "starting_structure": "a calculated one from the Alexandria database"}, "ground_state": {"method": "r²SCAN", "program": "dft", "energy_above_hull_meV_per_atom": 72, "magnetic_order": "antiferromagnetic", "kind_of_order_is_decided_in_this_method": false}, "notes_on_the_results": {"notes": ["In this calculation it is a metal.", "All of one atom's couplings add up to: V +38.4 meV. In such a sum each counts as positive where it favours this order. The model fades them out between 12 and 24 Å, and each sum is of the faded ones, though the chief couplings are given whole. In the model, parallel spins lie 1.0 meV per spin above this order, with the structure held.", "In the model this order is stable against every small turn, so no spiral, canting or other order lies lower. But the DFT code, with all the couplings that its k-mesh gives and none faded out, warned that the order is unstable. So it is doubtful that the order holds, though the model keeps it.", "The order's stiffness depends on distant couplings, which fade out of the model between 12 and 24 Å, so the Monte Carlo's figure is rough. Couplings that oppose this order cancel 47% of those that favour it. The Monte Carlo's figure is sensitive to errors in that share.", "The magnons are from linear spin-wave theory without anisotropy, and long waves travel at 4.1 km/s in the fastest direction. The long waves' speed in the slowest direction couldn't be settled. But the long waves depend too much on distant couplings for that to be given as a value. The higher magnons would be broadened by the electrons' spin flips.", "The response is on a k-mesh of 648 points, with a smearing of 0.1 eV.", "A metal's distant couplings converge slowly. In our test on 142 metals of up to 16 atoms, by the force theorem, a k-mesh 1.5 times as fine, with the couplings faded out by 36 Å, changed the mean-field temperature by a median 1%. It changed those stiffnesses and magnon speeds that we would give as values by a median 3%, and one in ten by over 14%, and it reversed the order's stability against small turns in 9 of the metals.", "With all its spins parallel, the crystal lies 2.7 meV per spin above this order in r²SCAN, which is far more than in the model. The long magnons' speed rests on that energy, so the model's is doubtful.", "The remaining notes are on the crystal's structure and ground state.", "The magnetic order is undecided, since the lowest states are too close to rank with confidence."]}, "run_times": {"this_property": ["r²SCAN single point (8 atoms, 128 k-points, spin-polarised, light settings): 13 s on 4 vCPUs (Intel Xeon).", "r²SCAN single point with exchange couplings (8 atoms, 648 k-points, spin-polarised): 8.4 min on 16 vCPUs (Intel Xeon).", "UppASD, classical Heisenberg Monte Carlo temperature scan with the model's ground state and spin waves (2 spins and 782 couplings per cell, supercells of some thousands of spins): 5.1 min on 2 vCPUs (AMD EPYC).", "Together these used 2.4 vCPU-hours."]}}